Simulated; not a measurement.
{"formula": "RuSb2", "space_group": "Pnnm", "property": "the elastic constants, and the bulk, shear and Young's moduli, in a hybrid", "method": {"name": "small strains in a hybrid, starting from the crystal as relaxed in HSEsol", "program": "dft", "run_in": "HSEsol", "as_run": ["The DFT code strained the relaxed crystal in HSEsol. Its stresses aren't corrected for its coarse k-mesh, since r²SCAN's gap is so narrow that a strain may close it."], "in_general": "The crystal is strained slightly along each independent direction, in the hybrid that relaxed it and its own magnetic order. Each cell's atoms are relaxed on a coarse k-mesh, and r²SCAN's change of stress on a fine one corrects for that, except in a magnetic or correlated insulator, or where a strain nearly closes r²SCAN's gap. The moduli are Hill's means at 0 K. The DFT code relaxes the crystal and each strained cell's atoms, and gives the stresses. Our own scripts combine them and fit the constants."}, "caution": "Some of these results are doubtful; see the notes after them.", "values": {"bulk_modulus_in_GPa": 145, "shear_modulus_in_GPa": 100, "Young's_modulus_in_GPa": 244}, "structure": {"cell": {"a": 5.903, "b": 6.629, "c": 3.151}, "sites": [["Ru", "2a", 0, 0, 0], ["Sb", "4g", 0.1819, 0.3586, 0]], "relaxed_in": "HSEsol", "starting_structure": "a measured one from the Crystallography Open Database"}, "notes_on_the_results": {"notes": ["The DFT code strained the relaxed crystal in HSEsol. Its stresses aren't corrected for its coarse k-mesh, since r²SCAN's gap is so narrow that a strain may close it.", "Elastic constants in GPa (atoms relaxed under strains of about 1%, x along a and y in the plane of a and b): C₁₁ = 285, C₁₂ = 104, C₁₃ = 87.0, C₂₂ = 335, C₂₃ = 37.8, C₃₃ = 247, C₄₄ = 59.0, C₅₅ = 115, C₆₆ = 138.", "A polycrystal, by Hill's mean: bulk modulus 145 GPa, shear modulus 99.9 GPa, Young's modulus 244 GPa, Poisson's ratio 0.22."]}, "run_times": {"this_calculation": ["HSEsol relaxation in a fixed cell for the elastic constants, 7 runs (6 atoms, 72 k-points): from 70 s (1 step) to 5.4 min (5 steps) on 16 vCPUs, summing to 24 min."]}}